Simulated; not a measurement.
{"series": "SiI3OCH3* → SiI2OCH3* + I*, on the clean faces of conductors", "what_changes": "the face", "about": "These values are gathered from the members' own records, and the series may have further members that aren't given here. A pair of members is compared in the methods that have both. The methods disagree on it if two put it in opposite orders, each by more than any stated margin, and it's otherwise too close to tell if one is within that margin. Signs are counted likewise. A percentage is null where the mean size is within the margin. Agreement between methods doesn't show that they're right.", "quantities": [{"quantity": "the reaction's energy, in eV", "methods_and_checks": ["Plane-wave PAW DFT. rev-vdW-DF2 made the structures and vibrations, from starts that learned potentials proposed, and r²SCAN+rVV10, optB88-vdW and RPBE are single points on those structures. optB88-vdW is close kin to rev-vdW-DF2, so their agreement shows little, and RPBE has no dispersion, so it binds large fragments too weakly. A star marks what is adsorbed. Each fragment is alone in its cell on a clean face, where a film that grows is crowded and rough. Energies are electronic, with no zero-point energy unless they say so. Against 9 binding energies of H, O and small molecules on Ru, Rh and Ir, derived from measurements, the mean absolute error was 0.33 eV (29% of the mean size) in rev-vdW-DF2, 0.49 (43%) in r²SCAN+rVV10, 0.33 (29%) in optB88-vdW and 0.29 (25%) in RPBE. In rev-vdW-DF2, all of them were too strong. RPBE's error is mostly that of NH₃ and two alkanes, which it binds too weakly or not at all. In rev-vdW-DF2, 7 differences between them of over 0.2 eV (0.61 on average) were 25% off, and 100% had the right sign. So rev-vdW-DF2 missed our pass mark (0.2 eV and 25%, with differences under 50% off and 85% right in sign). Trends between faces are barely tested. No measured case had a halogen, a precursor or a large ligand, or was on Mo or a compound."], "members": [{"member": "HfSi(210)", "note": "SiI3OCH3* is taken as it lands from the gas, with no full bond from its Si to the slab. A form with one may be much lower, and may be the one in which it lands on another face. ", "rev-vdW-DF2": -0.92, "r²SCAN+rVV10": -1.05, "optB88-vdW": -0.89, "RPBE": -0.83}, {"member": "NbSi₂(10-12)", "note": "SiI3OCH3* is taken as it lands from the gas, with no full bond from its Si to the slab. A form with one may be much lower, and may be the one in which it lands on another face.", "rev-vdW-DF2": -1.74, "r²SCAN+rVV10": -1.75, "optB88-vdW": -1.6, "RPBE": -1.29}, {"member": "TaSi₂(10-12)", "note": "SiI3OCH3* is taken as it lands from the gas, with no full bond from its Si to the slab. A form with one may be much lower, and may be the one in which it lands on another face. I* moves an atom of the slab by 1.39 Å, so it doesn't simply lie on the face as that was cut.", "rev-vdW-DF2": -1.79, "r²SCAN+rVV10": -1.8, "optB88-vdW": -1.68, "RPBE": -1.16}, {"member": "ZrSi₂(021)", "note": "SiI3OCH3* is taken as it lands from the gas, with no full bond from its Si to the slab. A form with one may be much lower, and may be the one in which it lands on another face.", "rev-vdW-DF2": -2.01, "r²SCAN+rVV10": -2.24, "optB88-vdW": -1.95, "RPBE": -1.52}], "agreement": {"margin": 0.05, "all methods but RPBE": {"on_each_member's_sign": {"agree": 4, "disagree": 0}, "on_each_pair's_order": {"agree": 5, "disagree": 0, "too_close_to_tell": 1}}, "all methods": {"on_each_member's_sign": {"agree": 4, "disagree": 0}, "on_each_pair's_order": {"agree": 5, "disagree": 1}}, "r²SCAN+rVV10 against rev-vdW-DF2": {"on_each_member's_sign": {"agree": 4, "disagree": 0}, "on_each_pair's_order": {"agree": 5, "disagree": 0, "too_close_to_tell": 1}, "mean_difference": -0.095, "mean_absolute_difference_as_percent_of_the_mean_size": 5.9, "mean_absolute_difference_in_changes_between_members_as_percent_of_their_mean_size": 23.5}, "optB88-vdW against rev-vdW-DF2": {"on_each_member's_sign": {"agree": 4, "disagree": 0}, "on_each_pair's_order": {"agree": 5, "disagree": 0, "too_close_to_tell": 1}, "mean_difference": 0.085, "mean_absolute_difference_as_percent_of_the_mean_size": 5.3, "mean_absolute_difference_in_changes_between_members_as_percent_of_their_mean_size": 11.4}, "RPBE against rev-vdW-DF2": {"on_each_member's_sign": {"agree": 4, "disagree": 0}, "on_each_pair's_order": {"agree": 5, "disagree": 0, "too_close_to_tell": 1}, "mean_difference": 0.415, "mean_absolute_difference_as_percent_of_the_mean_size": 25.7, "mean_absolute_difference_in_changes_between_members_as_percent_of_their_mean_size": 50.0}}}, {"quantity": "the barrier, as the rise from the reactants to the highest of them, the top and the products, in eV", "methods_and_checks": ["Plane-wave PAW DFT. rev-vdW-DF2 made the structures and vibrations, from starts that learned potentials proposed, and r²SCAN+rVV10, optB88-vdW and RPBE are single points on those structures. optB88-vdW is close kin to rev-vdW-DF2, so their agreement shows little, and RPBE has no dispersion, so it binds large fragments too weakly. A star marks what is adsorbed. Each fragment is alone in its cell on a clean face, where a film that grows is crowded and rough. Energies are electronic, with no zero-point energy unless they say so. Against 15 barriers of small molecules on Ru, Rh, Ir and NiAl, derived from measurements (three are those of functionals that match molecular beams, one of them RPBE), the mean absolute error was 0.41 eV (46% of the mean size) in rev-vdW-DF2, 0.50 (55%) in r²SCAN+rVV10, 0.35 (39%) in optB88-vdW and 0.16 (18%) in RPBE. On average rev-vdW-DF2 put the 7 from the gas 0.56 eV (77%) too low, the 5 splittings on the surface 0.29 eV (31%) too low and the 3 recombinations 0.28 eV (22%) too high. In rev-vdW-DF2, 29 differences between them of over 0.2 eV (0.87 on average) were 58% off, and 86% had the right sign. So rev-vdW-DF2 missed our pass mark (0.2 eV and 25%, with differences under 50% off and 85% right in sign). RPBE met it. Trends between faces are barely tested. No measured case had a halogen, a precursor or a large ligand, or was on Mo or a silicide."], "members": [{"member": "HfSi(210)", "note": "SiI3OCH3* is taken as it lands from the gas, with no full bond from its Si to the slab. A form with one may be much lower, and may be the one in which it lands on another face. On PET-MAD the molecule broke as it landed in 84 of 112 tries, so it probably also has a faster way to split than this one.", "rev-vdW-DF2": 0.09, "r²SCAN+rVV10": 0.08, "optB88-vdW": 0.08, "RPBE": 0.07}, {"member": "NbSi₂(10-12)", "note": "Further bonds part past its top. SiI3OCH3* is taken as it lands from the gas, with no full bond from its Si to the slab. A form with one may be much lower, and may be the one in which it lands on another face.", "rev-vdW-DF2": 0.07, "r²SCAN+rVV10": 0.2, "optB88-vdW": 0.1, "RPBE": 0.21}, {"member": "TaSi₂(10-12)", "note": "SiI3OCH3* is taken as it lands from the gas, with no full bond from its Si to the slab. A form with one may be much lower, and may be the one in which it lands on another face. I* moves an atom of the slab by 1.39 Å, so it doesn't simply lie on the face as that was cut.", "rev-vdW-DF2": 0.21, "r²SCAN+rVV10": 0.31, "optB88-vdW": 0.21, "RPBE": 0.3}, {"member": "ZrSi₂(021)", "note": "SiI3OCH3* is taken as it lands from the gas, with no full bond from its Si to the slab. A form with one may be much lower, and may be the one in which it lands on another face.", "rev-vdW-DF2": 0.01, "r²SCAN+rVV10": 0.15, "optB88-vdW": 0.04, "RPBE": 0.24}], "agreement": {"margin": 0.05, "all methods but RPBE": {"on_each_member's_sign": {"agree": 3, "disagree": 0, "too_close_to_tell": 1}, "on_each_pair's_order": {"agree": 3, "disagree": 1, "too_close_to_tell": 2}}, "all methods": {"on_each_member's_sign": {"agree": 3, "disagree": 0, "too_close_to_tell": 1}, "on_each_pair's_order": {"agree": 3, "disagree": 1, "too_close_to_tell": 2}}, "r²SCAN+rVV10 against rev-vdW-DF2": {"on_each_member's_sign": {"agree": 3, "disagree": 0, "too_close_to_tell": 1}, "on_each_pair's_order": {"agree": 3, "disagree": 1, "too_close_to_tell": 2}, "mean_difference": 0.09, "mean_absolute_difference_as_percent_of_the_mean_size": 100.0, "mean_absolute_difference_in_changes_between_members_as_percent_of_their_mean_size": 77.4}, "optB88-vdW against rev-vdW-DF2": {"on_each_member's_sign": {"agree": 3, "disagree": 0, "too_close_to_tell": 1}, "on_each_pair's_order": {"agree": 4, "disagree": 0, "too_close_to_tell": 2}, "mean_difference": 0.0125, "mean_absolute_difference_as_percent_of_the_mean_size": 18.4, "mean_absolute_difference_in_changes_between_members_as_percent_of_their_mean_size": 24.2}, "RPBE against rev-vdW-DF2": {"on_each_member's_sign": {"agree": 3, "disagree": 0, "too_close_to_tell": 1}, "on_each_pair's_order": {"agree": 3, "disagree": 1, "too_close_to_tell": 2}, "mean_difference": 0.11, "mean_absolute_difference_as_percent_of_the_mean_size": 126.3, "mean_absolute_difference_in_changes_between_members_as_percent_of_their_mean_size": 129.0}}}]}